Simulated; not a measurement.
{"formula": "Ni3CuGa2", "space_group": "P-3m1", "property": "orbital make-up of the electronic states", "method": {"name": "r²SCAN, with Löwdin's projections of the states", "program": "our DFT code", "known_error": "In our tests on 61 crystals, our DFT code and VASP agreed within 0.05 eV on a centre and 1 point on a share nine times in ten, but another choice of orbitals often changes a share by 10 to 60% of itself, and typically moves a centre by 0.1 eV, or by 0.3 for an early metal's d and 0.7 for a metal's p."}, "notes": ["Our DFT code projects the states on free atoms' orbitals, made orthogonal by Löwdin's method, and our own script averages over energy, so counts and shares are approximate.", "A shell's centre is the mean energy of the middle 80% of its filled states, over all its element's atoms, and its marks are the means around their 10% and 90% points. Its count includes its share of the bonds, so a formally empty shell has one too.", "Energies are from the Fermi level, and states are counted down to −12 eV, or −17 for Ga 4s and Ga 4p. A shell may have gaps between its marks, so its centre is a mean and needn't be a level. Weight in a distant band can pull a mark far out, and the centre too.", "Densities of states are of both spins, and are converged to about 5%, except beside narrow peaks and in dips. Those at the Fermi level are averaged over about 0.1 eV, so beside a steep edge they take in its tail.", "The rest of the states lies in shells that aren't named, such as most elements' outer s, or in no orbital, as between the atoms. Most metals' empty p shells aren't projected on, so their neighbours' counts and shares take in part of that weight."], "values": {"filled_shells": {"Ni 3d": {"electrons_per_atom": 8.9, "centre_eV": -2.01, "lower_mark_eV": -3.9, "upper_mark_eV": -0.8}, "Cu 3d": {"electrons_per_atom": 9.7, "centre_eV": -3.13, "lower_mark_eV": -4.4, "upper_mark_eV": -1.5}, "Ga 4s": {"electrons_per_atom": 1.2, "centre_eV": -7.73, "lower_mark_eV": -10.4, "upper_mark_eV": -3.7}, "Ga 4p": {"electrons_per_atom": 2.6, "centre_eV": -4.43, "lower_mark_eV": -8.4, "upper_mark_eV": -1.4}}, "states_at_the_fermi_level_per_eV_per_atom": 0.51, "mean_states_per_eV_per_atom_in_ranges_from_the_fermi_level": {"−1.5 to 0 eV": 1.09, "−0.3 to 0 eV": 0.63, "0 to 0.3 eV": 0.46, "0 to 1.5 eV": 0.33}, "shares_at_the_fermi_level_percent": {"Ni 3d": 64, "Ga 4p": 20, "Cu 3d": 4, "Ga 4s": 3, "the rest": 9}, "states_at_the_fermi_level_per_eV_per_atom_of_its_element": {"Ni 3d": 0.65, "Cu 3d": 0.13, "Ga 4s": 0.049, "Ga 4p": 0.31}}, "structure": {"cell": {"a": 4.022, "c": 9.876}, "sites": [["Ni", "2c", 0, 0, 0.2488], ["Ni", "2d", "1/3", "2/3", 0.0793], ["Ni", "2d", "1/3", "2/3", 0.5794], ["Cu", "2d", "1/3", "2/3", 0.332], ["Ga", "1a", 0, 0, 0], ["Ga", "1b", 0, 0, 0.5], ["Ga", "2d", "1/3", "2/3", 0.8237]], "relaxed_in": "r²SCAN", "starting_structure": "a calculated one from the Alexandria database"}, "ground_state": {"method": "r²SCAN", "program": "our DFT code", "energy_above_hull_meV_per_atom": 22, "magnetic_order": "none"}, "notes_on_the_results": {"notes": ["Within 1.5 eV of the Fermi level the density of states, per eV and atom and averaged over about 0.1 eV, is highest (2.33) at the lower end of that range. Within 1.5 eV of the Fermi level it is lowest (0.22) at the upper end of that range."]}, "run_times": {"this_property": ["Our DFT code, r²SCAN single point with density of states (12 atoms, 400 k-points, 2,527-point k-mesh for the density of states): 32 s on 16 vCPUs (AMD EPYC)."]}}